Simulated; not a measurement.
{"formula": "Au5GaAl", "space_group": "Imma", "property": "optical response and colour of a metal", "method": {"name": "r²SCAN", "program": "dft", "known_error": "In our tests on 21 metals, its reflectance near 633 nm missed the measured one by 4 percentage points in the median, but by 19 to 28 in copper, TiN and AuAl₂, and in an earlier test by 38 in VN."}, "notes": ["The spectrum is that of independent particles, without local fields or spin–orbit coupling. The free electrons' damping isn't calculated, but taken as 0.1 eV. The transitions between bands are smeared by 0.1 eV, and their lifetimes, which would smooth peaks and dips, are left out.", "A reflectance is a flat surface's at normal incidence, and the colour is that of its mirror reflection in daylight. They and ε are means over polarisations. The film is free-standing and has that mean ε, and the sunlight is AM1.5G. The sphere is far smaller than the wavelength, and a value for a range is a mean over photon energy.", "r²SCAN puts the filled d bands of Au too high, so any transitions from them begin too low, in a true metal by some tenths of an eV.", "The lowest plasmon is taken as the first energy at which ε₁ rises through zero with an ε₂ under 2, or under 5 if that zero is sharp."], "values": {"unscreened_plasma_energy_of_free_electrons_eV": 5.91, "polarisation_of_plasmon_and_onset": "none, as they are those of the mean ε", "lowest_plasmon_eV": null, "interband_onset_eV": null, "reflectance_percent": {"450 nm": 69, "550 nm": 77, "633 nm": 81, "650 nm": 82}, "permittivity_at_633_nm": {"ε1": -21, "ε2": 13}, "interband_ε2": {"0.5 eV": 146, "0.75 eV": 81, "1 eV": 51, "1.25 eV": 34, "1.5 eV": 25, "2 eV": 12, "3 eV": 6.8, "5 eV": 4.5}, "plasmonic_quality_−ε1/ε2_at_633_nm": 1.6, "colour_CIELAB": {"L*": 91, "a*": 0, "b*": 7, "C*": 7}, "sunlight_absorbed_by_an_opaque_piece_percent": 20, "daylight_through_a_10_nm_film_percent": 29, "width_of_hyperbolic_range_eV": 0.0, "absorption_of_a_small_sphere_in_water_um2_per_um3": {"400 to 700 nm": 18, "700 to 1350 nm": 2.1}, "mean_interband_ε2_from_800_to_2500_nm": 61}, "structure": {"cell": {"a": 6.133, "b": 7.714, "c": 10.988}, "sites": [["Au", "4e", 0, 0.25, 0.053], ["Au", "16j", 0.2361, 0.0466, 0.6197], ["Ga", "4c", 0.25, 0.25, 0.25], ["Al", "4e", 0, 0.25, 0.7561]], "relaxed_in": "r²SCAN", "starting_structure": "a calculated one from the Alexandria database"}, "ground_state": {"method": "r²SCAN", "program": "dft", "energy_above_hull_meV_per_atom": 66, "magnetic_order": "none"}, "notes_on_the_results": {"notes": ["The free electrons' plasma energy is 5.91 eV (6.0 along a, 5.9 along b and 5.9 along c). The mean ε₁ first rises through zero at 8.96 eV, but with an ε₂ of 2.4 that is too damped to count as a plasmon. With such a loss a zero counts only if its width is under a fifth of its energy, and this one's width is more than that energy. The mean ε has no plasmon up to 22 eV.", "The mean ε₂ of the transitions between bands is already over 1 at 0.3 eV, the lowest energy that is looked at, so no onset is given.", "At 633 nm, depending on the polarisation, it reflects 81% along a, 85% along b and 78% along c, a contrast of 7 points.", "The absorption of a small sphere of it in water has no strong, clear peak between 0.5 and 5 eV, but rises to 97 μm² per μm³ by 5 eV. The sphere's plasmon needs ε₁ near −3.5 and a small ε₂.", "From 6.77 eV to 8 eV, the highest that is looked at, ε₁ is negative for one polarisation and positive for another. But to count as hyperbolic it has to be larger in size than ε₂ in both, and no such range is 0.05 eV wide. Within that stretch it comes nearest at 7.12 eV, where ε is 0.28 + 3.2i along a, −0.38 + 3.6i along b and −0.82 + 3.2i along c."]}, "run_times": {"this_property": ["r²SCAN single point with independent-particle optics (14 atoms, 240 k-points, 60-point k-mesh for the optics, 190 bands, k·p interpolation between the k-points): 2.9 min on 4 vCPUs (Intel Xeon)."]}}